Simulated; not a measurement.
{"formula": "RbAg4Br7", "space_group": "Immm", "property": "electric field gradients and quadrupole couplings", "method": {"name": "r²SCAN+rVV10", "program": "dft", "known_error": "In our tests on 74 crystals, 83 quadrupole couplings of various elements lay typically 10% from the measured ones, and within 25% four times in five, though small ones can be far off."}, "notes": ["The gradients are for atoms at rest. Vzz is the tensor's principal value of largest size. A coupling is the size of eQVzz/h, for the isotope's tabulated quadrupole moment Q (Stone, IAEA, INDC(NDS)-0833, 2021). A site's number counts its element's sites in the structure's order."], "caution": "Some of these results are doubtful; see the notes after them.", "structure": {"cell": {"a": 5.519, "b": 5.551, "c": 21.403}, "sites": [["Rb", "2a", 0, 0, 0], ["Ag", "4i", 0, 0, 0.3785], ["Ag", "4j", 0.5, 0, 0.2492], ["Br", "2c", 0.5, 0.5, 0], ["Br", "4i", 0, 0, 0.252], ["Br", "4j", 0.5, 0, 0.1172], ["Br", "4j", 0.5, 0, 0.3819]], "relaxed_in": "r²SCAN+rVV10", "starting_structure": "a calculated one from the Alexandria database"}, "values": {"sites": {"Rb": {"Vzz_1e21_V_per_m2": -0.82, "asymmetry": 0.24, "isotope": "87Rb", "quadrupole_coupling_size_MHz": 2.63, "highest_NQR_line_MHz": 1.33}, "Ag1": {"Vzz_1e21_V_per_m2": null}, "Ag2": {"Vzz_1e21_V_per_m2": -4.92, "asymmetry": 0.04}, "Br1": {"Vzz_1e21_V_per_m2": 54.0, "asymmetry": 0.0, "Vzz_axis": "along c (towards a neighbouring Ag)", "isotope": "79Br", "quadrupole_coupling_size_MHz": 403, "highest_NQR_line_MHz": 202}, "Br2": {"Vzz_1e21_V_per_m2": -6.04, "asymmetry": 0.27, "Vzz_axis": "along c (towards a neighbouring Ag)", "isotope": "79Br", "quadrupole_coupling_size_MHz": 45.1, "highest_NQR_line_MHz": 22.8}, "Br3": {"Vzz_1e21_V_per_m2": 30.8, "asymmetry": 0.63, "Vzz_axis": "along b (towards a neighbouring Ag)", "isotope": "79Br", "quadrupole_coupling_size_MHz": 230, "highest_NQR_line_MHz": 122}, "Br4": {"Vzz_1e21_V_per_m2": 32.2, "asymmetry": 0.59, "Vzz_axis": "along a (towards a neighbouring Ag)", "isotope": "79Br", "quadrupole_coupling_size_MHz": 240, "highest_NQR_line_MHz": 127}}}, "ground_state": {"method": "r²SCAN+rVV10", "program": "dft", "energy_above_hull_meV_per_atom": 10, "magnetic_order": "none"}, "notes_on_the_results": {"notes": ["In 10²¹ V/m², Vzz comes out as +0.83 (asymmetry 0.25) at Ag1. That isn't given as a value, since it changes much with the k-points.", "At Br2, a coarser mesh of k-points changes the gradient by 5%.", "By Löwdin's projections, Br1's p orbital along the axis of Vzz holds 1.55 electrons, and the two across it 1.96 each on average; Br3's p orbital along the axis of Vzz holds 1.69 electrons, and the two across it 1.92 each on average; Br4's p orbital along the axis of Vzz holds 1.67 electrons, and the two across it 1.92 each on average. These counts move charge from anions to cations, so they compare only between sites with like neighbours, and to about 0.03 electron. In our tests such counts followed large changes of a gradient, but not always those of about 10%.", "At Rb and Ag2, a coarser mesh of k-points may change the gradient by up to a quarter, or by 0.04 × 10²¹ V/m² where it is small.", "The remaining notes are on the crystal's structure and ground state.", "The crystal's structure is within 0.1 Å of space group I4/mmm.", "The crystal's relaxation began in space group Imm2 with 12 atoms in the primitive cell, and ended within 0.03 Å of the higher symmetry of space group Immm.", "By the formula's charges, there are holes on its Ag or its anions, which r²SCAN+rVV10 may spread too far. So the real crystal may have moments or a gap, as most other salts with such holes do in our calculations."]}, "run_times": {"this_property": ["r²SCAN+rVV10 single point with electric field gradients, 2 runs (12 atoms): 13 s (320 k-points) and 30 s (576 k-points) on 16 vCPUs.", "r²SCAN+rVV10 single point (12 atoms, 320 k-points): 61 s on 16 vCPUs (Intel Xeon).", "Together these used 28 vCPU-minutes."]}}